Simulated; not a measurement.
{"formula": "Ti5NbIr2", "space_group": "P-4m2", "property": "orbital make-up of the electronic states", "method": {"name": "r²SCAN, with Löwdin's projections of the states", "program": "our DFT code", "known_error": "In our tests on 61 crystals, our DFT code and VASP agreed within 0.05 eV on a centre and 1 point on a share nine times in ten, but another choice of orbitals often changes a share by 10 to 60% of itself, and typically moves a centre by 0.1 eV, or by 0.3 for an early metal's d and 0.7 for a metal's p."}, "notes": ["Our DFT code projects the states on free atoms' orbitals, made orthogonal by Löwdin's method, and our own script averages over energy, so counts and shares are approximate.", "A shell's centre is the mean energy of the middle 80% of its filled states, over all its element's atoms, and its marks are the means around their 10% and 90% points. Its count includes its share of the bonds, so a formally empty shell has one too.", "Energies are from the Fermi level, and states are counted down to −12 eV, or −17 for Ti 3d and Nb 4d. A shell may have gaps between its marks, so its centre is a mean and needn't be a level. Weight in a distant band can pull a mark far out, and the centre too.", "Densities of states are of both spins, and are converged to about 5%, except beside narrow peaks and in dips. Those at the Fermi level are averaged over about 0.1 eV, so beside a steep edge they take in its tail.", "The rest of the states lies in shells that aren't named, such as most elements' outer s, or in no orbital, as between the atoms. Most metals' empty p shells aren't projected on, so their neighbours' counts and shares take in part of that weight.", "These states are calculated without spin–orbit coupling, which would split Ir 5d."], "caution": "The crystal's structure or ground state is in some doubt; see the notes after the results.", "structure": {"cell": {"a": 5.056, "c": 4.963}, "sites": [["Ti", "1a", 0, 0, 0], ["Ti", "4k", 0.2498, 0.5, 0.2465], ["Nb", "1d", 0, 0, 0.5], ["Ir", "2g", 0, 0.5, 0.7474]], "relaxed_in": "r²SCAN", "starting_structure": "a calculated one from the Open Quantum Materials Database"}, "values": {"filled_shells": {"Ti 3d": {"electrons_per_atom": 2.9, "centre_eV": -1.45, "lower_mark_eV": -3.9, "upper_mark_eV": -0.2}, "Nb 4d": {"electrons_per_atom": 4.4, "centre_eV": -1.99, "lower_mark_eV": -4.2, "upper_mark_eV": -0.4}, "Ir 5d": {"electrons_per_atom": 7.9, "centre_eV": -3.18, "lower_mark_eV": -4.0, "upper_mark_eV": -1.7}}, "states_at_the_fermi_level_per_eV_per_atom": 0.92, "mean_states_per_eV_per_atom_in_ranges_from_the_fermi_level": {"−1.5 to 0 eV": 1.23, "−0.3 to 0 eV": 1.24, "0 to 0.3 eV": 0.72, "0 to 1.5 eV": 0.86}, "shares_at_the_fermi_level_percent": {"Ti 3d": 66, "Nb 4d": 11, "Ir 5d": 9, "the rest": 15}, "states_at_the_fermi_level_per_eV_per_atom_of_its_element": {"Ti 3d": 0.96, "Nb 4d": 0.79, "Ir 5d": 0.32}}, "ground_state": {"method": "r²SCAN", "program": "our DFT code", "energy_above_hull_meV_per_atom": 0, "magnetic_order": "antiferromagnetic", "kind_of_order_is_decided_in_this_method": false}, "notes_on_the_results": {"notes": ["Within 1.5 eV of the Fermi level the density of states, per eV and atom and averaged over about 0.1 eV, is highest (1.80) at −0.85 eV. It stays above half of that from −1.18 to +0.03 eV. Within 1.5 eV of the Fermi level it is lowest (0.37) at the lower end of that range.", "The remaining notes are on the crystal's structure and ground state.", "The magnetic order is undecided, since the lowest states are too close to rank with confidence. DFT often gives a metal weak moments that the real one lacks, so this one's may not be real."]}, "run_times": {"this_property": ["Our DFT code, r²SCAN single point with density of states (16 atoms, 196 k-points, 1,183-point k-mesh for the density of states, spin-polarised): 1.9 min on 16 vCPUs (AMD EPYC)."]}}